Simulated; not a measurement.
{"formula": "GdIr2", "space_group": "Fd-3m", "property": "relaxed structure and ground state", "method": {"name": "r²SCAN", "program": "ABINIT 10.8.3", "in_general": "The crystal is relaxed with density functional theory in ABINIT, a plane-wave PAW code, using r²SCAN, a meta-GGA functional, with spin. DFT starts from a learned potential's guess (PET-MAD or PET-OMat) where that lies near the starting structure, and from the starting structure too where the guess goes far. A few collinear magnetic orders are tried wherever a moment survives, and the relaxation keeps the starting symmetry unless such an order lowers it. All this is at 0 K, for perfectly ordered crystals, without zero-point energy, spin–orbit coupling, a Hubbard U or long-range dispersion forces. ABINIT's PAW files are the JTH set, which was made with PBE."}, "values": {"volume_Å3_per_atom": 18.14, "density_g_per_cm3": 16.52, "formation_energy_eV_per_atom": -0.818, "band_gap_eV": 0.0, "magnetic_order": "ferromagnetic", "net_spin_moment_μB_per_formula_unit": 7.05, "largest_atomic_spin_moment_μB": 7.11}, "structure": {"origin_choice": 2, "cell": {"a": 7.58}, "sites": [["Gd", "8a", 0.125, 0.125, 0.125], ["Ir", "16d", 0.5, 0.5, 0.5]], "relaxed_in": "r²SCAN", "starting_structure": "a measured one from the Crystallography Open Database", "before_relaxation": {"space_group": "Fd-3m", "origin_choice": 2, "cell": {"a": 7.55}, "sites": [["Gd", "8a", 0.125, 0.125, 0.125], ["Ir", "16d", 0.5, 0.5, 0.5]]}}, "measured": ["Measured at an unlisted temperature: a = 7.550 Å (Compton and Matthias, Acta Crystallographica 12, 651, 1959; COD 2310173). The relaxed volume is 1.2% larger."], "notes_on_the_results": {"notes": ["Relaxed GdIr₂: space group Fd-3m, 6 atoms in the primitive cell, 18.14 Å³ per atom, 16.52 g/cm³", "Neighbours: Gd has 12 Ir at 3.14 Å and 4 Gd at 3.28 Å. Ir has 6 Ir at 2.68 Å and 6 Gd at 3.14 Å [icosahedron].", "Formation energy: −0.818 eV per atom, from ferromagnetic hcp Gd (space group P6_3/mmc) and fcc Ir (space group Fm-3m).", "Magnetism: ferromagnetic, with a net moment of 7.05 μB per formula unit (μ₀M = 1.509 T). The moments within atomic spheres, whose radii are about 0.4 of each atom's shortest bond and so grow with it, are Gd 7.11, Ir −0.12 μB.", "This is the lowest state found from five collinear starts (one more did not converge). On the structure relaxed from parallel spins, rougher runs with fewer k-points give the states these energies in meV per Gd, by the share of Gd–Gd pairs that are opposed: parallel, 0; 3/4 at 3.28 Å, +19.4; half at 3.28 Å, +22; 1/4 at 3.28 Å, +22; all at 3.28 Å, +26. With the full k-points, and relaxed only where that promised a gain, the best other state lies 19.1 meV per Gd higher.", "Band gap (r²SCAN): none, so it is a metal. The density of states at the Fermi level, averaged over about 0.1 eV, is 0.45 per eV per atom. Its spin polarisation is 11%, in favour of the majority spin."]}, "run_times": {"this_calculation": ["ABINIT, r²SCAN single point, 9 runs (spin-polarised): from 3.7 min (6 atoms, 4×4×4 k-mesh, light settings) to 6.5 h (12 atoms, 108 k-points, light settings) on 16 vCPUs (AMD EPYC), summing to 19 h.", "The learned potential PET-OMat, finite-difference Hessian to precondition DFT's relaxation (6 atoms): 9 s on 4 vCPUs (AMD EPYC).", "ABINIT, r²SCAN relaxation (6 atoms, 6×6×6 k-mesh, spin-polarised, 2 steps): 8.9 min on 16 vCPUs (AMD EPYC).", "ABINIT, r²SCAN single point, unfinished (24 atoms, 108 k-points, spin-polarised, light settings): 8.0 h on 16 vCPUs (AMD EPYC).", "ABINIT, r²SCAN single point with band energies (6 atoms, 8×8×8 k-mesh, bands at 45 k-points, spin-polarised): 9.7 min on 16 vCPUs (AMD EPYC).", "Together these used 431 vCPU-hours."]}}